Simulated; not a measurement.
{"formula": "RhPd6Au", "space_group": "P4/mmm", "property": "optical response and colour of a metal", "method": {"name": "r²SCAN", "program": "dft", "known_error": "In our tests on 21 metals, its reflectance near 633 nm missed the measured one by 4 percentage points in the median, but by 19 to 28 in copper, TiN and AuAl₂, and in an earlier test by 38 in VN."}, "notes": ["The spectrum is that of independent particles, without local fields or spin–orbit coupling. The free electrons' damping isn't calculated, but taken as 0.1 eV. The transitions between bands are smeared by 0.1 eV, and their lifetimes, which would smooth peaks and dips, are left out.", "A reflectance is a flat surface's at normal incidence, and the colour is that of its mirror reflection in daylight. They and ε are means over polarisations. The film is free-standing and has that mean ε, and the sunlight is AM1.5G. The sphere is far smaller than the wavelength, and a value for a range is a mean over photon energy.", "These are the figures of the magnetic order that is given, and can change much with that order. The plasma energy and colour can be far off if the moments are false.", "The lowest plasmon is taken as the first energy at which ε₁ rises through zero with an ε₂ under 2, or under 5 if that zero is sharp.", "The remaining notes are on the crystal's structure and ground state.", "The magnetic orders were compared without spin–orbit coupling, which is strong on Rh, and can change which is lowest.", "r²SCAN can give a metal moments that are too large, or that the real one lacks, and can choose the wrong order."], "values": {"unscreened_plasma_energy_of_free_electrons_eV": 5.09, "least_unscreened_plasma_energy_over_polarisations_eV": 4.47, "polarisation_of_plasmon_and_onset": "across c", "lowest_plasmon_eV": null, "interband_onset_eV": null, "reflectance_percent": {"450 nm": 67, "550 nm": 69, "633 nm": 72, "650 nm": 73}, "permittivity_at_633_nm": {"ε1": -17, "ε2": 21}, "interband_ε2": {"0.5 eV": 107, "0.75 eV": 96, "1 eV": 60, "1.25 eV": 39, "1.5 eV": 31, "2 eV": 20, "3 eV": 10, "5 eV": 4.7}, "plasmonic_quality_−ε1/ε2_at_633_nm": 0.8, "colour_CIELAB": {"L*": 87, "a*": 1, "b*": 2, "C*": 3}, "sunlight_absorbed_by_an_opaque_piece_percent": 26, "daylight_through_a_10_nm_film_percent": 21, "width_of_hyperbolic_range_eV": 0.0, "absorption_of_a_small_sphere_in_water_um2_per_um3": {"400 to 700 nm": 14, "700 to 1350 nm": 2.8}, "mean_interband_ε2_from_800_to_2500_nm": 64}, "structure": {"cell": {"a": 3.925, "c": 7.886}, "sites": [["Rh", "1a", 0, 0, 0], ["Pd", "1c", 0.5, 0.5, 0], ["Pd", "1d", 0.5, 0.5, 0.5], ["Pd", "4i", 0, 0.5, 0.2424], ["Au", "1b", 0, 0, 0.5]], "relaxed_in": "r²SCAN", "starting_structure": "a calculated one from the Alexandria database"}, "ground_state": {"method": "r²SCAN", "program": "dft", "energy_above_hull_meV_per_atom": 29, "magnetic_order": "ferromagnetic"}, "notes_on_the_results": {"notes": ["The free electrons' plasma energy is 5.09 eV (5.4 across c and 4.5 along c). The plasmon is given for light polarised across c, where the crystal conducts best. That polarisation's ε₁ first rises through zero at 7.67 eV, but with an ε₂ of 2.0 that is too damped to count as a plasmon. With such a loss a zero counts only if its width is under a fifth of its energy, and this one's width is 3.14 eV. That polarisation has no plasmon up to 24 eV. By axis, the lowest plasmons are: none under 8 eV (a zero at 7.67 eV is too damped) across c and 7.67 eV along c.", "For light polarised across c, the ε₂ of the transitions between bands is already over 1 at 0.3 eV, the lowest energy that is looked at, so no onset is given.", "The absorption of a small sphere of it in water has no strong, clear peak between 0.5 and 5 eV, but rises to 109 μm² per μm³ by 5 eV. The sphere's plasmon needs ε₁ near −3.5 and a small ε₂."]}, "run_times": {"this_property": ["r²SCAN single point with independent-particle optics (8 atoms, 784 k-points, 196-point k-mesh for the optics, 149 bands, k·p interpolation between the k-points, spin-polarised): 2.8 min on 4 vCPUs (AMD EPYC)."]}}